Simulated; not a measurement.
{"series": "O in place of N, in a stack of monoclinic HfO₂(010) between TiN(001) electrodes with 7.5 more O per nm², by its depth", "what_changes": "its depth", "about": "These values are gathered from the members' own records, and the series may have further members that aren't given here. A pair of members is compared in the methods that have both. The methods disagree on it if two put it in opposite orders, each by more than any stated margin, and it's otherwise too close to tell if one is within that margin. Signs are counted likewise. A percentage is null where the mean size is within the margin. Agreement between methods doesn't show that they're right.", "quantities": [{"quantity": "the formation energy at the electrode's Fermi level, with atoms from their elements, in eV", "methods_and_checks": ["Plane-wave PAW DFT, with waves that fade out about a cutoff of 510 eV and end at 561, a shifted 2×2×1 k-mesh and 0.2 eV of Gaussian smearing, extrapolated to none. The meta-GGA r²SCAN relaxed all the atoms, and so did the screened hybrid HSE06 for a defect that was put over 3.5 Å into the oxide. The other values, with the meta-GGA LAK's and the GGA PBEsol's, are single points on r²SCAN's structures. Each functional's last run had a search for lower electronic states, and a free spin unless a note says otherwise. A hybrid gives the oxide the widest gap of these, and is the least suited to the metal. Against 10 measured barriers for electrons, in stacks with stoichiometric interfaces, HSE06 was 1.34 eV off on average (42% of their size), mostly too low. That failed our check, as it did no better between like cases than predicting no change. Against 8 measured barriers for electrons, in stacks with oxidised interfaces, HSE06 was 0.80 eV off on average (25% of their size), mostly too low. That failed our check, as it did no better between like cases than predicting no change. A defect's shift of the barrier had the measured sign in 9 of 9 cases in HSE06, as a median over sites, though 7 of those medians were under 0.1 eV. No formation energy or size of a shift was checked. The cell is neutral, so any charge on the defect comes from the electrodes, whose Fermi level sets it. Every value is for this cell's 9.4 × 10¹³ defects per cm², with no correction to a lone defect. Inside the oxide that density favours smaller charges, lowers a positive defect's levels and raises a negative one's. No value has vibrations or temperature."], "members": [{"member": "4.4 Å inside the electrode from interface 1, where N52 had six Ti", "HSE06": -2.0, "LAK": -2.15, "r²SCAN": -2.11, "PBEsol": -2.01}, {"member": "in the electrode's outer plane at interface 1, where N106 had five Ti", "HSE06": -2.76, "LAK": -2.95, "r²SCAN": -2.9, "PBEsol": -2.89}], "agreement": {"margin": 0.05, "all methods": {"on_each_member's_sign": {"agree": 2, "disagree": 0}, "on_each_pair's_order": {"agree": 1, "disagree": 0}}, "LAK against HSE06": {"on_each_member's_sign": {"agree": 2, "disagree": 0}, "on_each_pair's_order": {"agree": 1, "disagree": 0}, "mean_difference": -0.17, "mean_absolute_difference_as_percent_of_the_mean_size": 7.1, "mean_absolute_difference_in_changes_between_members_as_percent_of_their_mean_size": 5.3}, "r²SCAN against HSE06": {"on_each_member's_sign": {"agree": 2, "disagree": 0}, "on_each_pair's_order": {"agree": 1, "disagree": 0}, "mean_difference": -0.125, "mean_absolute_difference_as_percent_of_the_mean_size": 5.3, "mean_absolute_difference_in_changes_between_members_as_percent_of_their_mean_size": 3.9}, "PBEsol against HSE06": {"on_each_member's_sign": {"agree": 2, "disagree": 0}, "on_each_pair's_order": {"agree": 1, "disagree": 0}, "mean_difference": -0.07, "mean_absolute_difference_as_percent_of_the_mean_size": 2.9, "mean_absolute_difference_in_changes_between_members_as_percent_of_their_mean_size": 15.8}}}, {"quantity": "the shift of the electron barrier at the nearer interface, in eV", "methods_and_checks": ["Plane-wave PAW DFT, with waves that fade out about a cutoff of 510 eV and end at 561, a shifted 2×2×1 k-mesh and 0.2 eV of Gaussian smearing, extrapolated to none. The meta-GGA r²SCAN relaxed all the atoms, and so did the screened hybrid HSE06 for a defect that was put over 3.5 Å into the oxide. The other values, with the meta-GGA LAK's and the GGA PBEsol's, are single points on r²SCAN's structures. Each functional's last run had a search for lower electronic states, and a free spin unless a note says otherwise. A hybrid gives the oxide the widest gap of these, and is the least suited to the metal. Against 10 measured barriers for electrons, in stacks with stoichiometric interfaces, HSE06 was 1.34 eV off on average (42% of their size), mostly too low. That failed our check, as it did no better between like cases than predicting no change. Against 8 measured barriers for electrons, in stacks with oxidised interfaces, HSE06 was 0.80 eV off on average (25% of their size), mostly too low. That failed our check, as it did no better between like cases than predicting no change. A defect's shift of the barrier had the measured sign in 9 of 9 cases in HSE06, as a median over sites, though 7 of those medians were under 0.1 eV. No formation energy or size of a shift was checked. The cell is neutral, so any charge on the defect comes from the electrodes, whose Fermi level sets it. Every value is for this cell's 9.4 × 10¹³ defects per cm², with no correction to a lone defect. Inside the oxide that density favours smaller charges, lowers a positive defect's levels and raises a negative one's. No value has vibrations or temperature."], "members": [{"member": "4.4 Å inside the electrode from interface 1, where N52 had six Ti", "HSE06": -0.04, "LAK": -0.03, "r²SCAN": -0.03, "PBEsol": -0.03}, {"member": "in the electrode's outer plane at interface 1, where N106 had five Ti", "HSE06": -0.01, "LAK": 0.0, "r²SCAN": 0.0, "PBEsol": 0.0}], "agreement": {"margin": 0.02, "all methods": {"on_each_member's_sign": {"agree": 1, "disagree": 0, "too_close_to_tell": 1}, "on_each_pair's_order": {"agree": 1, "disagree": 0}}, "LAK against HSE06": {"on_each_member's_sign": {"agree": 1, "disagree": 0, "too_close_to_tell": 1}, "on_each_pair's_order": {"agree": 1, "disagree": 0}, "mean_difference": 0.01, "mean_absolute_difference_as_percent_of_the_mean_size": 40.0, "mean_absolute_difference_in_changes_between_members_as_percent_of_their_mean_size": 0.0}, "r²SCAN against HSE06": {"on_each_member's_sign": {"agree": 1, "disagree": 0, "too_close_to_tell": 1}, "on_each_pair's_order": {"agree": 1, "disagree": 0}, "mean_difference": 0.01, "mean_absolute_difference_as_percent_of_the_mean_size": 40.0, "mean_absolute_difference_in_changes_between_members_as_percent_of_their_mean_size": 0.0}, "PBEsol against HSE06": {"on_each_member's_sign": {"agree": 1, "disagree": 0, "too_close_to_tell": 1}, "on_each_pair's_order": {"agree": 1, "disagree": 0}, "mean_difference": 0.01, "mean_absolute_difference_as_percent_of_the_mean_size": 40.0, "mean_absolute_difference_in_changes_between_members_as_percent_of_their_mean_size": 0.0}}}]}